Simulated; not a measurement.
{"formula": "LiGaCr4O8", "space_group": "F-43m", "property": "magnetic ground state among collinear orders", "method": {"name": "r²SCAN+U (U = 1 eV on Cr)", "program": "dft", "known_error": "On oxides and halides with a U in our tests, it told rightly whether a magnet has a net moment or is an antiferromagnet in 158 of 184, missed measured ordered moments by 0.3 μB on average, and gave an order to 10 of 11 that really have none. Its competing phases and elements may have used any of our builds. Put on one zero, their energies agreed within 0.13 meV per atom in nine of ten, but about one magnetic run in fifty ended in another state."}, "notes": ["The moments are spins alone, and a site's is that within a sphere whose radius is about 0.4 of its atom's shortest bond.", "In our tests on oxides, the gap in r²SCAN with a U missed measured ones by 0.5 eV on average, and was about as often too wide as too narrow."], "caution": "Some of these results are doubtful; see the notes after them.", "values": {"magnetic_order": "antiferromagnetic", "kind_of_order_is_decided_in_this_method": true, "net_moment_μB_per_formula_unit": 0.0, "site_moments_μB": {"Cr": [2.39, -2.39]}, "list_of_orders": [{"order": "the ground state's order (spins opposed in 2/3 of the Cr–Cr pairs at 2.86 Å, 2/3 at 3.00 Å and 1/3 at 5.07 Å)", "energy_meV_per_magnetic_atom": -34}, {"order": "spins opposed in 2/3 of the Cr–Cr pairs at 2.86 Å, 2/3 at 3.00 Å and 2/3 at 5.07 Å", "energy_meV_per_magnetic_atom": -32}, {"order": "spins opposed in half of the Cr–Cr pairs at 2.86 Å, half at 3.00 Å and half at 5.07 Å", "energy_meV_per_magnetic_atom": -24}, {"order": "spins opposed in none of the Cr–Cr pairs at 2.86 Å, 2/3 at 3.00 Å and 2/3 at 5.07 Å", "energy_meV_per_magnetic_atom": -23}, {"order": "parallel spins", "energy_meV_per_magnetic_atom": 0}]}, "structure": {"cell": {"a": 8.258}, "sites": [["Li", "4a", 0, 0, 0], ["Ga", "4c", 0.25, 0.25, 0.25], ["Cr", "16e", 0.6281, 0.6281, 0.6281], ["O", "16e", 0.3811, 0.3811, 0.3811], ["O", "16e", 0.8636, 0.8636, 0.8636]], "relaxed_in": "r²SCAN+U (U = 1 eV on Cr)", "starting_structure": "a calculated one, made by putting other elements into a structure from the Materials Project or the Crystallography Open Database and relaxing it with the learned potential PET-OMat"}, "ground_state": {"method": "r²SCAN+U", "program": "dft", "energy_above_hull_meV_per_atom": 0}, "notes_on_the_results": {"notes": ["By their coarse meshes of k-points, the list's energies can be several meV off.", "Spins are opposed in 2/3 of the Cr–Cr pairs at 2.85 Å and in 2/3 at 2.99 Å.", "This is the lowest state found from nine collinear starts. The list's distances and energies, per Cr, are from rougher runs with fewer k-points, on the structure relaxed from parallel spins. With the two compared states relaxed and with the full k-points, this state lies 38 meV per Cr below parallel spins. The list leaves out further states, from −16.9 up.", "In its magnetic order, a distortion strains the crystal by up to 0.3% and shifts atoms by up to 0.02 Å, which is averaged out in the structure that is given."]}}